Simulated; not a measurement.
{"formula": "CuNb(PO4)2", "space_group": "P2_1/m", "property": "refractive index and optical absorption", "method": {"name": "r²SCAN by independent particles, moved to HSE06's gap, without excitons, local fields, phonons or spin–orbit coupling", "program": "dft", "known_error": "In our tests on 54 crystals with direct gaps over 1.2 eV, it missed the refractive index measured below the gap by 3% on average, while Abbe numbers were about a quarter too high, and absorption near the edge was often only half the measured."}, "notes": ["The onsets share the error of HSE06's gap. In our tests on nine compounds of Cu with an early transition metal, HSE06 was usually too wide, by 0.3 eV on average, and in two such oxides of Ag it was within 0.25.", "Coordinates of k are in the reciprocal axes of the conventional cell.", "The remaining notes are on the crystal's structure and ground state.", "r²SCAN binds monovalent Cu in oxides too weakly against divalent Cu and the metal, by about 0.1 eV for each Cu atom in our test against measurement. So it makes Cu₂O unstable against CuO and Cu, though the real one is stable.", "r²SCAN puts Cu's and Ag's filled d levels too high, so such a compound's gap is typically 0.8 to 1.5 eV too narrow, and can close."], "caution": "Some of these results are doubtful; see the notes after them.", "values": {"refractive_index_at_long_wavelengths": 2.38, "electronic_permittivity": 5.68, "refractive_index_at_589_nm": 1.78, "refractive_index_at_589_nm_by_polarisation": {"along b": 1.74, "at 19° from a": 1.94, "at 17° from c": 1.9}, "birefringence_at_long_wavelengths": 0.579, "birefringence_at_589_nm": 0.204, "abbe_number": null, "onset_of_direct_absorption_at_1_per_μm_eV": 1.3, "onset_above_band_gap_eV": 0.12, "onset_of_direct_absorption_at_10_per_μm_eV": 1.34, "direct_absorption_at_589_nm_per_μm": 22, "efficiency_of_an_ideal_solar_cell_0.5_μm_thick_by_direct_absorption_percent": 27.9}, "structure": {"cell": {"a": 5.084, "b": 6.066, "c": 9.728, "beta": 91.79}, "sites": [["Cu", "2e", 0.0981, 0.25, 0.215], ["Nb", "2e", 0.4228, 0.25, 0.7249], ["P", "2e", 0.5772, 0.25, 0.4063], ["P", "2e", 0.8458, 0.25, 0.9072], ["O", "2e", 0.1212, 0.25, 0.8439], ["O", "2e", 0.2838, 0.25, 0.3878], ["O", "2e", 0.649, 0.25, 0.563], ["O", "2e", 0.8623, 0.25, 0.0594], ["O", "4f", 0.2909, 0.5432, 0.6572], ["O", "4f", 0.3223, 0.5582, 0.1593]], "relaxed_in": "r²SCAN", "starting_structure": "a calculated one from the Alexandria database"}, "ground_state": {"method": "r²SCAN", "program": "dft", "energy_above_hull_meV_per_atom": 81, "magnetic_order": "none"}, "notes_on_the_results": {"notes": ["Every transition is moved up by 0.71 eV, which makes the least direct gap 1.30 eV, as in HSE06. The band gap in HSE06 is 1.19 eV, and without phonons nothing is absorbed between the two.", "The transition across r²SCAN's least direct gap, at a point near k = (0, 0.44, 0.5), is weak: its Kane energy 2|p|²/m is 0.04 eV, as a mean over polarisations. Several states lie at each end, and the Kane energy is summed over those at one end. No transition at that point up to 3.0 eV higher has a mean Kane energy of 1 eV. But absorption is strong just above that gap, so the transition across the least direct gap doesn't describe the edge.", "The polarisations' onsets lie close together: their spread, from where one reaches 1 per μm to where all do, is 0.01 eV.", "Up to 8 eV, the mean ε₂, smoothed by 0.1 eV, has peaks of 7.5 at 1.5 eV, 0.20 at 3.8 eV and 4.4 at 5.5 eV.", "Light of 589 nm lies above the direct gap, so the index there is the real part of a complex one, which we haven't tested and which can change fast with the wavelength. The mean index doesn't rise from 656 nm to 486, where it is 2.16 and 1.33, so it has no Abbe number.", "Sunlight (AM1.5G) offers 40.6 mA/cm² above the band gap of 1.19 eV, of which a film 500 nm thick on a mirror, with no reflection at its front, absorbs 34.1 by direct transitions. With only the radiative loss of a perfect absorber with that gap, a film's efficiency would be 27.9%. That is as uncertain as the absorption near the edge.", "The shift exceeds the gap that it corrects, so the strength of the absorption near the edge is uncertain."]}, "run_times": {"this_property": ["HSE06 single point with band energies (24 atoms, 60 k-points, bands at 9 k-points): 43 s on 16 vCPUs (AMD EPYC).", "r²SCAN single point with independent-particle optics (24 atoms, 108 k-points, 167 bands, k·p interpolation between the k-points): 35 s on 16 vCPUs (AMD EPYC).", "r²SCAN single point with independent-particle optics (24 atoms, 108 k-points, 1 k-point for the optics, 41 empty bands): 20 s on 16 vCPUs (AMD EPYC).", "Together these used 26 vCPU-minutes."]}}